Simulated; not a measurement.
{"formula": "Y3Pd2Al7", "space_group": "R-3m", "property": "orbital make-up of the electronic states", "method": {"name": "r²SCAN, with Löwdin's projections of the states", "program": "our DFT code", "known_error": "In our tests on 61 crystals, our DFT code and VASP agreed within 0.05 eV on a centre and 1 point on a share nine times in ten, but another choice of orbitals often changes a share by 10 to 60% of itself, and typically moves a centre by 0.1 eV, or by 0.3 for an early metal's d and 0.7 for a metal's p."}, "notes": ["Our DFT code projects the states on free atoms' orbitals, made orthogonal by Löwdin's method, and our own script averages over energy, so counts and shares are approximate.", "A shell's centre is the mean energy of the middle 80% of its filled states, over all its element's atoms, and its marks are the means around their 10% and 90% points. Its count includes its share of the bonds, so a formally empty shell has one too.", "Energies are from the Fermi level, and states are counted down to −12 eV, or −17 for Y 4d and Al 3p. A shell may have gaps between its marks, so its centre is a mean and needn't be a level. Weight in a distant band can pull a mark far out, and the centre too.", "Densities of states are of both spins, and are converged to about 5%, except beside narrow peaks and in dips. Those at the Fermi level are averaged over about 0.1 eV, so beside a steep edge they take in its tail.", "The rest of the states lies in shells that aren't named, such as most elements' outer s, or in no orbital, as between the atoms. Most metals' empty p shells aren't projected on, so their neighbours' counts and shares take in part of that weight.", "The d shell of Y is wide enough to take in part of the neighbours' states, so its weight in the filled states and at the Fermi level can be too high."], "values": {"filled_shells": {"Y 4d": {"electrons_per_atom": 2.1, "centre_eV": -1.9, "lower_mark_eV": -5.6, "upper_mark_eV": -0.3}, "Pd 4d": {"electrons_per_atom": 9.3, "centre_eV": -3.73, "lower_mark_eV": -5.2, "upper_mark_eV": -2.0}, "Al 3p": {"electrons_per_atom": 2.3, "centre_eV": -3.13, "lower_mark_eV": -7.1, "upper_mark_eV": -0.6}}, "states_at_the_fermi_level_per_eV_per_atom": 0.44, "mean_states_per_eV_per_atom_in_ranges_from_the_fermi_level": {"−1.5 to 0 eV": 0.56, "−0.3 to 0 eV": 0.48, "0 to 0.3 eV": 0.45, "0 to 1.5 eV": 0.3}, "shares_at_the_fermi_level_percent": {"Y 4d": 47, "Al 3p": 37, "Pd 4d": 6, "the rest": 10}, "states_at_the_fermi_level_per_eV_per_atom_of_its_element": {"Y 4d": 0.83, "Pd 4d": 0.15, "Al 3p": 0.28}}, "structure": {"cell": {"a": 5.488, "c": 25.96}, "sites": [["Y", "3a", 0, 0, 0], ["Y", "6c", 0, 0, 0.1437], ["Pd", "6c", 0, 0, 0.3355], ["Al", "3b", 0, 0, 0.5], ["Al", "18h", 0.1637, 0.8363, 0.2542]], "relaxed_in": "r²SCAN", "starting_structure": "a calculated one from the Alexandria database"}, "ground_state": {"method": "r²SCAN", "program": "our DFT code", "energy_above_hull_meV_per_atom": 0, "magnetic_order": "none"}, "notes_on_the_results": {"notes": ["Within 1.5 eV of the Fermi level the density of states, per eV and atom and averaged over about 0.1 eV, is highest (0.76) at −1.35 eV. It stays above half of that from −2.48 to +0.33 eV, which reaches beyond those 1.5 eV. Within 1.5 eV of the Fermi level it is lowest (0.12) at +1.05 eV."]}, "run_times": {"this_property": ["Our DFT code, r²SCAN single point with density of states (12 atoms, 8×8×8 k-mesh, 14×14×14 k-mesh for the density of states): 22 s on 16 vCPUs (AMD EPYC)."]}}